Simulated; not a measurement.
{"formula": "Ca3RhGa2", "space_group": "Pnma", "property": "electric field gradients and quadrupole couplings", "method": {"name": "r²SCAN", "program": "dft", "known_error": "In our tests on 74 crystals, 83 quadrupole couplings of various elements lay typically 10% from the measured ones, and within 25% four times in five, though small ones can be far off."}, "notes": ["The gradients are for atoms at rest. Vzz is the tensor's principal value of largest size. A coupling is the size of eQVzz/h, for the isotope's tabulated quadrupole moment Q (Stone, IAEA, INDC(NDS)-0833, 2021). A site's number counts its element's sites in the structure's order."], "caution": "Some of these results are doubtful; see the notes after them.", "values": {"sites": {"Ca1": {"Vzz_1e21_V_per_m2": -1.64, "asymmetry": 0.21, "isotope": "43Ca", "quadrupole_coupling_size_MHz": 1.62, "highest_NQR_line_MHz": 0.345}, "Ca2": {"Vzz_1e21_V_per_m2": -1.77, "asymmetry": 0.68, "isotope": "43Ca", "quadrupole_coupling_size_MHz": 1.75, "highest_NQR_line_MHz": 0.356}, "Ca3": {"Vzz_1e21_V_per_m2": 2.68, "asymmetry": 0.8, "isotope": "43Ca", "quadrupole_coupling_size_MHz": 2.65, "highest_NQR_line_MHz": 0.528}, "Rh": {"Vzz_1e21_V_per_m2": -3.73, "asymmetry": 0.83}, "Ga1": {"Vzz_1e21_V_per_m2": -7.94, "asymmetry": 0.47, "Vzz_axis": "towards a neighbouring Rh", "isotope": "69Ga", "quadrupole_coupling_size_MHz": 32.8, "highest_NQR_line_MHz": 17.0}, "Ga2": {"Vzz_1e21_V_per_m2": 9.05, "asymmetry": 0.61, "Vzz_axis": "at 89° to its shortest bond (to Rh)", "isotope": "69Ga", "quadrupole_coupling_size_MHz": 37.4, "highest_NQR_line_MHz": 19.9}}}, "structure": {"cell": {"a": 11.921, "b": 4.196, "c": 12.381}, "sites": [["Ca", "4c", 0.059, 0.25, 0.1195], ["Ca", "4c", 0.2144, 0.25, 0.7912], ["Ca", "4c", 0.3861, 0.25, 0.0483], ["Rh", "4c", 0.1227, 0.25, 0.3613], ["Ga", "4c", 0.2951, 0.25, 0.482], ["Ga", "4c", 0.471, 0.25, 0.8096]], "relaxed_in": "r²SCAN", "starting_structure": "a calculated one from the Alexandria database"}, "ground_state": {"method": "r²SCAN", "program": "dft", "energy_above_hull_meV_per_atom": 38, "magnetic_order": "none"}, "notes_on_the_results": {"notes": ["By Löwdin's projections, Ga1's p orbital along the axis of Vzz holds 0.91 electrons, and the two across it 0.86 each on average; Ga2's p orbital along the axis of Vzz holds 0.78 electrons, and the two across it 0.86 each on average. These counts move charge from anions to cations, so they compare only between sites with like neighbours, and to about 0.03 electron. In our tests an imbalance of under 0.2 electron followed the gradient poorly.", "At Ca1, Ca2, Ca3 and Rh, a coarser mesh of k-points may change the gradient by up to a quarter, or by 0.04 × 10²¹ V/m² where it is small.", "Where the asymmetry is near 1, Vzz's sign and axis say little."]}, "run_times": {"this_property": ["r²SCAN single point with electric field gradients, 2 runs (24 atoms): 14 s (144 k-points) and 35 s (320 k-points) on 16 vCPUs (AMD EPYC).", "r²SCAN single point (24 atoms, 144 k-points): 24 s on 16 vCPUs (AMD EPYC).", "Together these used 19 vCPU-minutes."]}}